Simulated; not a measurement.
{"formula": "Eu(NO3)(OH)2", "space_group": "P2_1", "property": "one free layer's structure and bands, and the energy to peel it off the crystal", "method": {"name": "r²SCAN+rVV10, with HSE06 for the gap that is marked so", "program": "dft", "known_error": "Layers with moments or a Hubbard U are all but untested against measurement, and in our tests of r²SCAN+rVV10 on others its exfoliation energies lay within the wide scatter of measurements for three crystals and 35% under the one measurement for a fourth, the gaps of 11 monolayers were on average a fifth narrower than tunnelling spectra give on a substrate (which itself narrows them), and the ionisation energies of three dichalcogenides were within 0.15 eV of the usual values on a substrate, so that with the narrow gaps their affinities came out 0.4 to 0.6 eV too large, while wide-gap BN's ionisation energy was 1.5 eV too small. Those tests were all without HSE06."}, "notes": ["The layers touch through hydrogen atoms and may be held by hydrogen bonds, which hold none of the crystals in our tests.", "The gap is called direct or indirect in the zone of the layer's magnetic cell.", "X lies along the layer's a, and Y along its b.", "Here k is in the reciprocal vectors of the layer's cell.", "The f electrons may fill other orbitals in each run in HSE06, which isn't checked, so those gaps are less sure.", "The layer's values leave out spin–orbit coupling.", "The free layer keeps the order of spins that it has within the crystal, and no other was tried.", "The shortest contact between the crystal's layers is H–O.", "The layer was relaxed with about 14 Å of vacuum between its images, keeping its symmetry, and wasn't tested for distortions or unstable vibrations. Its cell is converged to about 0.3% by its stress, with any steps made between relaxations in fixed cells.", "The space group and the ground state are the bulk crystal's, as are the sizes of the errors in the later notes, though their warnings about the method hold for the layer too.", "The remaining notes are on the crystal's structure and ground state.", "r²SCAN puts Eu's filled 4f levels too high, which narrows the gap of a compound of divalent Eu or closes it, and its volume can be 5% too small. It also binds trivalent Eu too weakly, by about 0.6 eV for each Eu atom beyond its usual error, in our test against measurement.", "Beside the open 4f shell of trivalent Ce, Eu or Yb, the gap in r²SCAN+rVV10 usually opens at the 4f levels, and was 4 to 8 times too narrow in our tests on five oxides.", "r²SCAN+rVV10 can choose the wrong magnetic order, or give one to a crystal that really has none."], "caution": "Some of these results are doubtful; see the notes after them.", "structure": {"free_layer": {"layer_group_in_its_standard_setting": "p2_111", "cell": {"a": 3.667, "b": 12.616, "gamma": 90.0}, "columns": ["element", "x", "y", "height_Å", "moment_within_its_sphere_μB"], "atoms": [["Eu", 0.9878, 0.3761, -0.761, 5.98], ["Eu", 0.9878, 0.8761, -0.761, -5.98], ["Eu", 0.4878, 0.1239, 0.761, 5.98], ["Eu", 0.4878, 0.6239, 0.761, -5.98], ["N", 0.6321, 0.4072, -3.363, 0.0], ["N", 0.6321, 0.9072, -3.363, 0.0], ["N", 0.1321, 0.0928, 3.363, 0.0], ["N", 0.1321, 0.5928, 3.363, 0.0], ["H", 0.501, 0.2218, -1.99, 0.0], ["H", 0.501, 0.7218, -1.99, 0.0], ["H", 0.0001, 0.0993, -1.474, 0.0], ["H", 0.0001, 0.5993, -1.474, 0.0], ["H", 0.5001, 0.4007, 1.474, 0.0], ["H", 0.5001, 0.9007, 1.474, 0.0], ["H", 0.001, 0.2782, 1.99, 0.0], ["H", 0.001, 0.7782, 1.99, 0.0], ["O", 0.5196, 0.4294, -4.448, -0.01], ["O", 0.5196, 0.9294, -4.448, 0.01], ["O", 0.8766, 0.3378, -3.149, -0.03], ["O", 0.8766, 0.8378, -3.149, 0.03], ["O", 0.5115, 0.4547, -2.288, -0.03], ["O", 0.5115, 0.9547, -2.288, 0.03], ["O", 0.4778, 0.2473, -1.085, -0.01], ["O", 0.4778, 0.7473, -1.085, 0.01], ["O", 0.9961, 0.0658, -0.61, 0.0], ["O", 0.9961, 0.5658, -0.61, 0.0], ["O", 0.4961, 0.4342, 0.61, 0.0], ["O", 0.4961, 0.9342, 0.61, 0.0], ["O", 0.9778, 0.2527, 1.085, -0.01], ["O", 0.9778, 0.7527, 1.085, 0.01], ["O", 0.0115, 0.0453, 2.288, -0.03], ["O", 0.0115, 0.5453, 2.288, 0.03], ["O", 0.3766, 0.1622, 3.149, -0.03], ["O", 0.3766, 0.6622, 3.149, 0.03], ["O", 0.0196, 0.0706, 4.448, -0.01], ["O", 0.0196, 0.5706, 4.448, 0.01]], "relaxed_in": "r²SCAN+rVV10"}, "bulk_crystal": {"cell": {"a": 6.224, "b": 3.759, "c": 7.63, "beta": 97.96}, "sites": [["Eu", "2a", 0.2318, 0, 0.4044], ["N", "2a", 0.2818, 0.3843, 0.0643], ["H", "2a", 0.1048, -0.0038, 0.7684], ["H", "2a", 0.3352, 0.4786, 0.6888], ["O", "2a", 0.028, 0.0041, 0.6488], ["O", "2a", 0.1576, 0.1222, 0.0679], ["O", "2a", 0.3161, 0.5226, 0.9261], ["O", "2a", 0.3736, 0.5013, 0.213], ["O", "2a", 0.3748, 0.4939, 0.5706]], "relaxed_in": "r²SCAN+rVV10", "starting_structure": "a guess, made by putting other elements into another crystal's structure, and relaxing or resizing it with learned potentials"}}, "values": {"exfoliation_energy_meV_per_Å2": 54.7, "exfoliation_energy_meV_per_atom": 71, "exfoliation_energy_without_relaxing_the_layer_meV_per_Å2": 67.8, "layer_band_gap_eV": 0.64, "layer_gap_is_direct": null, "layer_least_direct_gap_eV": 0.65, "layer_least_direct_gap_at": "a point near k = (0.17, 0.44)", "layer_band_gap_hse06_eV": 3.33, "layer_ionisation_energy_eV": 8.18, "layer_electron_affinity_eV": 7.55, "layer_magnetic_order": "antiferromagnetic", "layer_thickness_between_outermost_nuclei_Å": 8.9, "layer_strain_when_freed_percent": {"least": -2.5, "greatest": 1.4}, "layer_spacing_in_the_crystal_Å": 7.56, "shortest_contact_between_layers_Å": 1.84}, "ground_state": {"method": "r²SCAN+rVV10", "program": "dft", "energy_above_hull_meV_per_atom": 0, "magnetic_order": "antiferromagnetic", "kind_of_order_is_decided_in_this_method": false}, "notes_on_the_results": {"notes": ["The layer's gap comes out indirect, with its valence top at a point near k = (0.15, 0.5) and its conduction bottom at a point 0.8 of the way from Γ to X, but by under 0.1 eV, too little for the method to settle.", "In HSE06, by the DFT code, at the same positions and without spin–orbit coupling, the layer's gap is 3.33 eV. The crystal's gap in HSE06 is 3.56 eV.", "The cell given is the layer's magnetic one, with 2 times the area of its chemical cell.", "The remaining notes are on the crystal's structure and ground state.", "Its Eu has a moment of about 6 μB, which marks it as trivalent, or nearly so. The real trivalent ion has no moment in its ground state, since its orbital moment, which is left out here, cancels its spin. r²SCAN+rVV10 also puts its one empty majority-spin 4f level at or just above the Fermi level, which closes any real gap or makes it far too narrow.", "The magnetic order is undecided, since the lowest states are too close to rank with confidence.", "The gap depends on the order: in r²SCAN+rVV10 and on the same k-points, another state, with a net moment of 6.0 μB per formula unit, has a gap that is 0.11 eV narrower."]}, "run_times": {"this_property": ["r²SCAN+rVV10 single point, 9 runs (36 atoms, spin-polarised): from 41 s (24 k-points, cell with vacuum) to 1.7 min (120 k-points) on 16 vCPUs (AMD EPYC), summing to 8.8 min.", "r²SCAN+rVV10 relaxation in a fixed cell, 6 runs (36 atoms, spin-polarised): from 38 s (24 k-points, cell with vacuum, 4 steps) to 1.9 min (120 k-points, 10 steps) on 16 vCPUs (AMD EPYC), summing to 5.9 min.", "r²SCAN+rVV10 single point with band energies, 2 runs (36 atoms, 27 k-points, spin-polarised, cell with vacuum): 95 s (bands at 34 k-points) and 2.0 min (bands at 57 k-points) on 16 vCPUs (AMD EPYC).", "HSE06 single point with band energies (36 atoms, 6 k-points, bands at 4 k-points, spin-polarised, cell with vacuum): 75 s on 32 vCPUs (AMD EPYC).", "HSE06 single point with band energies (36 atoms, 30 k-points, bands at 4 k-points, spin-polarised): 2.1 min on 16 vCPUs (AMD EPYC).", "Together these used 6.1 vCPU-hours."]}}